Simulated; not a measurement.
{"series": "Ions by the loss of H from SnH2Fₙ, in the gas", "what_changes": "the number of F ligands, n", "about": "These values are gathered from the members' own records, and the series may have further members that aren't given here. A pair of members is compared in the methods that have both. The methods disagree on it if two put it in opposite orders, each by more than any stated margin, and it's otherwise too close to tell if one is within that margin. Signs are counted likewise. A percentage is null where the mean size is within the margin. Agreement between methods doesn't show that they're right.", "quantities": [{"quantity": "the threshold at 0 K of dissociative attachment, with the electron on what is lost, in eV", "methods_and_checks": ["A threshold is the least energy that an electron has to bring for the parts at rest, with no barrier or resonance calculated, and a negative one means that the step gives out energy. Single points in PySCF, in a triple-zeta basis with diffuse functions (quadruple zeta for CCSD(T)), on ωB97X-D3(BJ) structures, with a shared spin–orbit shift and, unless the value is vertical, zero-point energy. A member may never have been made. Each ion has the lowest form that any start reached. Other isomers weren't searched for, and may lie lower. Thresholds of attachment aren't checked against measurements."], "members": [{"member": "e⁻ + SnH2 → SnH + H⁻", "ωB97M-V": 1.82, "PBE0-D3(BJ)": 1.91, "r²SCAN-D4": 1.84, "B2GP-PLYP-D3(BJ)": 1.99, "CCSD(T)": 1.86}, {"member": "e⁻ + SnH2F → SnHF + H⁻", "ωB97M-V": 0.77, "PBE0-D3(BJ)": 0.95, "r²SCAN-D4": 0.97, "B2GP-PLYP-D3(BJ)": 0.91, "CCSD(T)": 0.77}, {"member": "e⁻ + SnH2F2 → SnHF2 + H⁻", "ωB97M-V": 2.32, "PBE0-D3(BJ)": 2.37, "r²SCAN-D4": 2.25, "B2GP-PLYP-D3(BJ)": 2.5, "CCSD(T)": 2.42}], "agreement": {"margin": 0.05, "all methods": {"on_each_member's_sign": {"agree": 3, "disagree": 0}, "on_each_pair's_order": {"agree": 3, "disagree": 0}}, "PBE0-D3(BJ) against ωB97M-V": {"on_each_member's_sign": {"agree": 3, "disagree": 0}, "on_each_pair's_order": {"agree": 3, "disagree": 0}, "mean_difference": 0.107, "mean_absolute_difference_as_percent_of_the_mean_size": 6.5, "mean_absolute_difference_in_changes_between_members_as_percent_of_their_mean_size": 8.4}, "r²SCAN-D4 against ωB97M-V": {"on_each_member's_sign": {"agree": 3, "disagree": 0}, "on_each_pair's_order": {"agree": 3, "disagree": 0}, "mean_difference": 0.05, "mean_absolute_difference_as_percent_of_the_mean_size": 5.9, "mean_absolute_difference_in_changes_between_members_as_percent_of_their_mean_size": 17.4}, "B2GP-PLYP-D3(BJ) against ωB97M-V": {"on_each_member's_sign": {"agree": 3, "disagree": 0}, "on_each_pair's_order": {"agree": 3, "disagree": 0}, "mean_difference": 0.163, "mean_absolute_difference_as_percent_of_the_mean_size": 10.0, "mean_absolute_difference_in_changes_between_members_as_percent_of_their_mean_size": 2.6}, "CCSD(T) against ωB97M-V": {"on_each_member's_sign": {"agree": 3, "disagree": 0}, "on_each_pair's_order": {"agree": 3, "disagree": 0}, "mean_difference": 0.0467, "mean_absolute_difference_as_percent_of_the_mean_size": 2.9, "mean_absolute_difference_in_changes_between_members_as_percent_of_their_mean_size": 6.5}}}, {"quantity": "the threshold at 0 K of dissociative ionisation, in eV", "methods_and_checks": ["A threshold is the least energy that an electron has to bring for the parts at rest, with no barrier or resonance calculated, and a negative one means that the step gives out energy. Single points in PySCF, in a triple-zeta basis with diffuse functions (quadruple zeta for CCSD(T)), on ωB97X-D3(BJ) structures, with a shared spin–orbit shift and, unless the value is vertical, zero-point energy. A member may never have been made. Each ion has the lowest form that any start reached. Other isomers weren't searched for, and may lie lower. The check that follows covers only the members that are marked as within it. On 16 measured thresholds of dissociative ionisation (of halomethanes, three hydrides and three carbonyls), ωB97M-V is off by a mean of 0.25 eV (2.1%), which passes the limit of 3% that was set beforehand, as do its trends."], "members": [{"member": "e⁻ + SnH2 → SnH⁺ + H + 2 e⁻", "ωB97M-V": 9.85, "PBE0-D3(BJ)": 9.85, "r²SCAN-D4": 9.99, "B2GP-PLYP-D3(BJ)": 9.76, "CCSD(T)": 9.89}, {"member": "e⁻ + SnH2F → SnHF⁺ + H + 2 e⁻", "ωB97M-V": 10.9, "PBE0-D3(BJ)": 10.81, "r²SCAN-D4": 10.87, "B2GP-PLYP-D3(BJ)": 10.77, "CCSD(T)": 10.93}, {"member": "e⁻ + SnH2F2 → SnHF2⁺ + H + 2 e⁻", "ωB97M-V": 12.01, "PBE0-D3(BJ)": 11.92, "r²SCAN-D4": 11.96, "B2GP-PLYP-D3(BJ)": 11.96, "CCSD(T)": 12.05}], "agreement": {"margin": 0.05, "all methods": {"on_each_member's_sign": {"agree": 3, "disagree": 0}, "on_each_pair's_order": {"agree": 3, "disagree": 0}}, "PBE0-D3(BJ) against ωB97M-V": {"on_each_member's_sign": {"agree": 3, "disagree": 0}, "on_each_pair's_order": {"agree": 3, "disagree": 0}, "mean_difference": -0.06, "mean_absolute_difference_as_percent_of_the_mean_size": 0.5, "mean_absolute_difference_in_changes_between_members_as_percent_of_their_mean_size": 4.2}, "r²SCAN-D4 against ωB97M-V": {"on_each_member's_sign": {"agree": 3, "disagree": 0}, "on_each_pair's_order": {"agree": 3, "disagree": 0}, "mean_difference": 0.02, "mean_absolute_difference_as_percent_of_the_mean_size": 0.7, "mean_absolute_difference_in_changes_between_members_as_percent_of_their_mean_size": 8.8}, "B2GP-PLYP-D3(BJ) against ωB97M-V": {"on_each_member's_sign": {"agree": 3, "disagree": 0}, "on_each_pair's_order": {"agree": 3, "disagree": 0}, "mean_difference": -0.09, "mean_absolute_difference_as_percent_of_the_mean_size": 0.8, "mean_absolute_difference_in_changes_between_members_as_percent_of_their_mean_size": 3.7}, "CCSD(T) against ωB97M-V": {"on_each_member's_sign": {"agree": 3, "disagree": 0}, "on_each_pair's_order": {"agree": 3, "disagree": 0}, "mean_difference": 0.0367, "mean_absolute_difference_as_percent_of_the_mean_size": 0.3, "mean_absolute_difference_in_changes_between_members_as_percent_of_their_mean_size": 0.5}}}, {"quantity": "the threshold at 0 K of dissociative attachment, with the electron on what remains, in eV", "methods_and_checks": ["A threshold is the least energy that an electron has to bring for the parts at rest, with no barrier or resonance calculated, and a negative one means that the step gives out energy. Single points in PySCF, in a triple-zeta basis with diffuse functions (quadruple zeta for CCSD(T)), on ωB97X-D3(BJ) structures, with a shared spin–orbit shift and, unless the value is vertical, zero-point energy. A member may never have been made. Each ion has the lowest form that any start reached. Other isomers weren't searched for, and may lie lower. Thresholds of attachment aren't checked against measurements."], "members": [{"member": "e⁻ + SnH2 → SnH⁻ + H", "ωB97M-V": 1.5, "PBE0-D3(BJ)": 1.28, "r²SCAN-D4": 1.2, "B2GP-PLYP-D3(BJ)": 1.41, "CCSD(T)": 1.41}, {"member": "e⁻ + SnH2F → SnHF⁻ + H", "ωB97M-V": 0.41, "PBE0-D3(BJ)": 0.33, "r²SCAN-D4": 0.37, "B2GP-PLYP-D3(BJ)": 0.31, "CCSD(T)": 0.36}, {"member": "e⁻ + SnH2F2 → SnHF2⁻ + H", "ωB97M-V": 0.08, "PBE0-D3(BJ)": 0.04, "r²SCAN-D4": 0.06, "B2GP-PLYP-D3(BJ)": 0.0, "CCSD(T)": 0.11}], "agreement": {"margin": 0.05, "all methods": {"on_each_member's_sign": {"agree": 2, "disagree": 0, "too_close_to_tell": 1}, "on_each_pair's_order": {"agree": 3, "disagree": 0}}, "PBE0-D3(BJ) against ωB97M-V": {"on_each_member's_sign": {"agree": 2, "disagree": 0, "too_close_to_tell": 1}, "on_each_pair's_order": {"agree": 3, "disagree": 0}, "mean_difference": -0.113, "mean_absolute_difference_as_percent_of_the_mean_size": 17.1, "mean_absolute_difference_in_changes_between_members_as_percent_of_their_mean_size": 12.7}, "r²SCAN-D4 against ωB97M-V": {"on_each_member's_sign": {"agree": 3, "disagree": 0}, "on_each_pair's_order": {"agree": 3, "disagree": 0}, "mean_difference": -0.12, "mean_absolute_difference_as_percent_of_the_mean_size": 18.1, "mean_absolute_difference_in_changes_between_members_as_percent_of_their_mean_size": 19.7}, "B2GP-PLYP-D3(BJ) against ωB97M-V": {"on_each_member's_sign": {"agree": 2, "disagree": 0, "too_close_to_tell": 1}, "on_each_pair's_order": {"agree": 3, "disagree": 0}, "mean_difference": -0.09, "mean_absolute_difference_as_percent_of_the_mean_size": 13.6, "mean_absolute_difference_in_changes_between_members_as_percent_of_their_mean_size": 1.4}, "CCSD(T) against ωB97M-V": {"on_each_member's_sign": {"agree": 3, "disagree": 0}, "on_each_pair's_order": {"agree": 3, "disagree": 0}, "mean_difference": -0.0367, "mean_absolute_difference_as_percent_of_the_mean_size": 8.5, "mean_absolute_difference_in_changes_between_members_as_percent_of_their_mean_size": 8.5}}}]}